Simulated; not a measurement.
{"material": "amorphous Ti₃₈Ba₃₁Nb₃₁ oxide", "nominal_atomic_percent": {"Ba": 10.9, "Nb": 10.9, "O": 64.85, "Ti": 13.36}, "how_its_cells_were_made": "The learned potential PET-MAD-S 1.6 cooled 6 melts of about 100 atoms (starting temperature 3700 to 4400 K) at 81 to 96 K/ps, with its pressure corrected to DFT's, to 45% of their starting temperature, and then to 300 K in a few ps. VASP, in r²SCAN+rVV10 without spin, then relaxed each glass's atoms and volume at 0 K. Springs kept the hot anions from pairing. So fast a quench leaves more disorder than a real glass has, and the composition may really crystallise or unmix.", "cell": "Number 5 of 6. One cell's values scatter about the glass's.", "atoms_in_the_cell": {"Ba": 11, "Nb": 10, "O": 64, "Ti": 14}, "structure": {"method": "A learned potential's quench, last relaxed in r²SCAN+rVV10 by our DFT code.", "cubic_cell_side_angstrom": 11.447, "positions_angstrom": {"Ba": [[11.16, 10.01, 4.3], [6.5, 7.1, 0.15], [4.85, 10.66, 10.23], [1.66, 5.44, 2.49], [7.4, 3.85, 5.01], [10.97, 6.13, 5.83], [5.91, 3.09, 0.84], [2.58, 1.07, 2.56], [9.63, 4.25, 11.05], [0.82, 10.87, 8.47], [2.31, 6.56, 9.76]], "Nb": [[1.85, 3.07, 11.22], [6.47, 4.03, 8.8], [5.5, 1.15, 6.48], [10.15, 8.95, 11.05], [8.28, 0.0, 9.84], [8.02, 7.83, 5.55], [5.25, 7.39, 7.72], [9.7, 2.17, 8.04], [6.27, 10.9, 2.12], [9.29, 6.96, 2.58]], "O": [[9.17, 10.68, 0.02], [10.46, 0.75, 6.85], [3.16, 9.22, 4.66], [0.65, 3.41, 6.1], [8.4, 9.94, 5.81], [7.0, 0.99, 10.6], [4.9, 7.63, 9.46], [10.92, 0.15, 2.23], [7.74, 2.77, 2.77], [2.2, 6.29, 5.06], [10.6, 5.83, 3.12], [9.99, 1.05, 9.7], [7.1, 1.16, 5.37], [9.55, 3.04, 6.29], [1.21, 8.09, 3.24], [2.38, 3.8, 9.46], [5.95, 7.95, 5.28], [5.08, 5.29, 4.87], [0.2, 10.4, 11.22], [7.33, 9.9, 9.33], [9.93, 9.77, 9.14], [9.48, 1.94, 0.89], [4.98, 3.23, 9.57], [6.21, 9.59, 0.85], [0.29, 7.96, 10.85], [8.57, 5.97, 1.23], [6.01, 5.56, 7.84], [2.47, 10.14, 1.64], [4.67, 0.88, 8.2], [11.16, 3.15, 8.79], [2.56, 9.44, 10.07], [9.48, 7.93, 7.12], [2.5, 7.69, 0.91], [6.07, 2.87, 7.11], [9.58, 0.77, 4.52], [7.97, 0.07, 2.46], [4.07, 8.84, 7.0], [0.84, 5.54, 7.96], [8.23, 6.08, 5.88], [5.44, 10.27, 3.67], [4.01, 1.4, 5.39], [8.32, 3.33, 8.71], [10.49, 2.86, 3.56], [6.98, 4.75, 10.44], [8.14, 0.73, 7.89], [1.12, 1.21, 4.85], [0.82, 4.58, 0.08], [5.07, 0.71, 1.51], [0.76, 1.69, 0.4], [5.75, 5.38, 2.11], [3.61, 6.46, 7.07], [8.91, 7.68, 10.17], [3.07, 3.3, 1.11], [7.46, 7.1, 3.47], [3.11, 3.79, 6.99], [2.77, 3.65, 4.45], [2.93, 1.4, 10.27], [7.02, 8.09, 7.49], [9.57, 8.01, 4.39], [4.26, 7.47, 2.94], [5.72, 10.69, 6.42], [1.13, 8.54, 6.64], [9.84, 8.44, 1.45], [2.07, 1.69, 7.6]], "Ti": [[2.77, 8.58, 2.66], [9.08, 1.66, 2.71], [8.63, 8.58, 8.55], [10.85, 2.15, 5.13], [2.61, 7.94, 6.01], [3.49, 2.2, 8.81], [1.19, 3.85, 7.89], [10.68, 0.53, 0.57], [2.31, 2.33, 5.74], [8.56, 0.22, 6.03], [4.97, 9.51, 5.29], [1.71, 9.22, 0.12], [5.62, 6.44, 3.48], [3.44, 5.02, 5.63]]}}, "density": {"method": "The volume that VASP's r²SCAN+rVV10 gave after the learned potential's quench.", "known_error": "It was 4% from the measured density (root mean square) in 45 oxide glasses and dense films.", "g_per_cm3": 4.58}, "thermal_conductivity": {"method": "Calculated by the harmonic theory of Allen and Feldman, in r²SCAN+rVV10 without spin, by our plane-wave PAW DFT code. That relaxed the cell's atoms again at its volume, to 0.003 eV/Å, and found its force constants by perturbation theory, at 500 eV and Γ. They were interpolated to 4×4×4 wavevectors, with the long-ranged forces of the Born charges. A mode's diffusivity sums its couplings to the others by the heat flux, and we gave that sum's delta function a Gaussian's standard deviation of 1 meV, which is four spacings of the lower half of the modes. The modes have Bose–Einstein statistics, and the structure is frozen at every temperature. Anharmonicity, the long free paths of sound waves, any electrons' heat and a film's interfaces are left out.", "known_error": "It usually reads low, and it failed its check on films. For about 55 bulk oxide glasses at room temperature, it gave a median 0.8 of the measured value, and 0.65 to 1.1 for eight in ten. About a quarter of those were measured as diffusivities, which we multiplied by our own heat capacities. For 19 oxide and nitride films the median was 0.8 too, but that range was 0.5 to 1.6, and it predicted the changes between one laboratory's films no better than assuming none. In–Zn and In–Ga–Zn oxides read 0.45 to 0.75, and no oxide of Hf or Zr could be checked. Other temperatures are nearly unchecked, and the cold values can be much lower still, as Si₃N₄'s was at 100 K.", "at_300_k_w_per_m_k": 0.59, "along_x_y_and_z_at_300_k_w_per_m_k": [0.63, 0.54, 0.601], "by_temperature_w_per_m_k": {"100 K": 0.325, "150 K": 0.424, "200 K": 0.497, "250 K": 0.55, "300 K": 0.59, "400 K": 0.642, "500 K": 0.672, "600 K": 0.691}}, "dielectric_response": {"method": "Perturbation theory in r²SCAN+rVV10 by our DFT code, on a shifted 2×2×2 mesh, with the ions' part from the harmonic modes at Γ. One soft mode can dominate that part in a cell.", "known_error": "These weren't themselves checked against measurements. In 356 oxide cells both constants were a median 2% above those of a method in VASP, whose static constant erred by about 25% against measured oxides. That one was 1.6 to 1.8 times too high for five of nine films with much La or Zr, and only 0.4 to 0.6 of the four highest measured constants, those of Nb₂O₅, SrTa₂O₆, LaLuO₃ and a bismuth borate.", "electronic_dielectric_constant": 4.04, "static_dielectric_constant": 19.6, "mean_born_charges_e": {"Ba": 2.92, "Nb": 5.46, "O": -2.32, "Ti": 4.41}}, "run_times": ["r²SCAN+rVV10 relaxation, perturbation theory with a field and Allen–Feldman sums in our DFT code (99 atoms): 676 s on 16 vCPUs (AMD EPYC)."]}